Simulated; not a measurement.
{"material": "amorphous SiO₂/largely crystalline HfO₂ with an oxide layer of 75% Ga and 25% Y", "family": "dipole layers between amorphous silica and largely crystalline hafnia", "design": {"dopant": "Ga", "codopant": "Y", "share": 25}, "added_cations_1e14_per_cm2": {"Ga": 5.44, "Y": 1.81}, "method": "Learned potentials made this structure. NEP89 quenched the two films, and PET-MAD relaxed them, and then, with every mass set to 25 u, melted the middle of the stack at 5000 K, held it at 3200 K for 4.5 ps, cooled it to 1400 K in 9 ps and then to 100 K, and relaxed it. r²SCAN at 500 eV (PAW, Γ point, dipole correction) then relaxed it for up to 12 steps, towards 0.12 eV/Å. Atoms tagged 0 stayed where the potentials put them, and those tagged 2 moved as one body. The undoped stacks' and crystalline oxides' values were calculated beforehand in the DFT code, with the same PAW files. A threshold shift is the vacuum step of a blank, which is the same stack with a layer of HfO₂, less this stack's.", "check_against_measurements": "This method missed its check: for six elements, differences between mean shifts were 0.32 V off, where 0.25 was allowed and predicting no change gives 0.44. That supports a large change's direction, and not its size. The other quantities are unchecked. No measured shift was compared for Ga. Measured with Y alone, in other stacks: −0.14 V for 0.1 nm of its oxide, and −0.22 V for 0.7 nm (Zheng et al., IEEE Transactions on Electron Devices, 2022).", "limits": "There is no silicon channel, gate metal or fixed charge, and the layer was put at the interface by hand. The potentials have no explicit long-range electrostatics. PET-MAD's energies favour large dipoles more than r²SCAN's do, so it probably exaggerates differences between layers. The slab's free faces can set its gap. The melt's height is fixed by an assumed volume for each oxide, which the added thickness mostly repeats.", "note": "This is one small glass. Its step scatters from glass to glass by 0.6 to 1.2 V, depending on the layer, so only the mean of many is a prediction. A state's shares are as the DFT code divides it among the atoms, and another division would give other shares.", "zero_of_the_shifts": "The blank only adds HfO₂ to HfO₂, which should shift nothing, yet its vacuum step lies 0.26 ± 0.05 V from that of the stack with no layer, for an unknown cause. So the zero of these shifts is unsure by about that much, and those from the blank were mostly more negative than the measured ones. This layer's mean shift is negative from the blank and positive from the stack with no layer, so the calculation doesn't show which way it moves a threshold.", "threshold_shift_of_all_cells_V": {"mean": -0.03, "standard_error": 0.063, "cells": 128, "mean_from_the_stack_with_no_layer": 0.234}, "r2SCAN": {"vacuum_step_hafnia_less_silica_eV": -1.27, "slab_gap_eV": 3.84, "highest_filled_state_shares": {"O": 0.94, "Si": 0.0, "Hf": 0.05, "Y": 0.0, "Ga": 0.0}, "lowest_empty_state_shares": {"O": 0.56, "Si": 0.02, "Hf": 0.17, "Y": 0.01, "Ga": 0.24}, "threshold_shift_V": -0.338, "largest_force_left_eV_per_angstrom": 0.088, "dopants": {"Ga": {"effective_coordination_number": 4.22, "oxygen_bond_angstrom": 1.879, "share_of_its_oxygens_on_Si": 0.24, "share_of_its_oxygens_on_Hf": 0.76}, "Y": {"effective_coordination_number": 6.16, "oxygen_bond_angstrom": 2.315, "share_of_its_oxygens_on_Si": 0.36, "share_of_its_oxygens_on_Hf": 0.82}}, "Si_O_Si_bridges": 42, "oxygens_on_one_Si": 12, "O_O_bonds": 0}, "structure_from_the_learned_potentials": {"cell_angstrom": [10.5, 10.5, 29.0], "elements": "O O O Si O Si O Si O O O Si Si O Si O Si O O Si O O O Si Si O O O Si Si O Si O Si O Si O Si O Si O O Si O Si O O O O Si O O O O O O O O O O Si O Si O Si O O O O O Si O Hf Hf O Hf O O O O O O Hf O Hf Hf O Hf O Hf O O O O O Hf Hf Hf O O Hf O Hf O O O O Hf Hf O O O Hf O O O Hf O O Hf O O O Hf O O O O O O Hf O Hf O O O Hf O O Hf O O Hf O O O Y Ga O O Y Ga O O Ga Ga Ga O O O O O O Ga", "tags": "11101001101000111110100100000011100101010110010010110101001111001000111022211212212212111122111211121212112121212212112221222121211121221212122111111111111111111111", "positions_angstrom": [[2.408, 5.877, 10.129], [2.369, 2.469, 10.269], [4.482, 0.617, 10.033], [3.048, 6.274, 8.658], [5.493, 5.925, 10.268], [3.704, 4.766, 6.192], [3.866, 1.414, 7.703], [3.066, 1.021, 10.746], [0.123, 9.818, 12.761], [5.513, 8.206, 5.578], [3.75, 7.171, 11.874], [8.765, 9.824, 6.511], [5.03, 0.634, 8.52], [2.208, 0.648, 5.754], [0.046, 10.45, 14.239], [6.54, 9.66, 12.338], [5.657, 7.208, 9.235], [8.741, 8.212, 11.734], [10.071, 6.303, 15.296], [8.962, 6.721, 6.702], [1.922, 7.73, 15.37], [8.94, 5.704, 7.981], [10.147, 10.12, 5.666], [2.212, 6.651, 11.563], [7.987, 1.631, 8.497], [7.657, 6.452, 5.731], [0.04, 3.918, 9.139], [5.44, 9.821, 7.628], [5.764, 9.775, 6.021], [8.961, 4.293, 8.778], [3.231, 1.02, 12.32], [7.101, 8.331, 11.628], [0.397, 1.415, 8.998], [3.611, 1.467, 6.103], [2.461, 5.691, 5.59], [3.523, 8.082, 15.403], [8.666, 0.412, 7.7], [8.84, 2.472, 14.024], [1.766, 6.825, 7.836], [0.799, 10.372, 9.244], [6.324, 6.992, 7.775], [8.316, 4.183, 10.285], [5.106, 6.213, 11.852], [6.371, 1.542, 8.57], [6.106, 6.777, 6.17], [6.505, 9.452, 18.071], [8.414, 3.063, 7.848], [5.112, 5.533, 5.767], [2.084, 10.336, 10.22], [1.471, 6.856, 6.227], [6.565, 8.278, 10.066], [10.18, 9.547, 10.076], [4.819, 0.511, 5.426], [1.821, 5.742, 12.857], [8.879, 8.308, 7.107], [8.228, 2.704, 12.554], [3.632, 4.993, 7.813], [3.628, 3.132, 5.78], [0.98, 7.731, 11.471], [8.384, 1.6, 10.086], [10.251, 8.803, 11.515], [6.388, 7.065, 12.403], [1.202, 9.896, 6.173], [1.726, 8.403, 5.693], [8.813, 2.808, 11.068], [1.096, 9.805, 7.777], [4.09, 7.516, 8.856], [7.354, 10.024, 5.694], [4.838, 4.908, 12.78], [10.429, 2.688, 11.311], [0.788, 2.696, 9.913], [10.402, 6.494, 5.96], [4.075, 9.444, 23.14], [9.332, 9.44, 23.152], [5.222, 0.692, 23.574], [8.208, 9.279, 19.427], [1.708, 4.074, 19.822], [0.296, 2.44, 21.756], [4.118, 0.459, 19.306], [5.547, 5.943, 21.755], [5.218, 4.194, 23.569], [1.738, 7.647, 19.973], [4.071, 5.941, 23.139], [8.078, 2.44, 21.569], [3.099, 2.329, 19.364], [1.413, 0.692, 22.038], [7.022, 0.853, 19.846], [2.778, 9.309, 19.464], [3.421, 2.571, 14.984], [8.333, 6.067, 19.474], [0.298, 9.441, 21.757], [8.073, 5.943, 21.568], [10.176, 3.252, 14.518], [9.479, 4.185, 19.717], [6.865, 4.221, 19.925], [1.408, 7.69, 22.034], [5.724, 4.319, 18.17], [3.005, 5.946, 19.402], [6.86, 7.684, 19.869], [2.782, 0.696, 23.513], [4.052, 4.774, 14.603], [10.475, 7.686, 23.567], [5.547, 7.612, 18.077], [5.217, 7.692, 23.571], [7.572, 3.346, 17.675], [4.233, 6.71, 14.892], [8.036, 0.692, 23.531], [8.152, 9.841, 16.072], [4.072, 2.441, 23.142], [1.945, 1.974, 17.614], [2.821, 5.938, 21.55], [8.904, 8.815, 17.56], [1.409, 4.19, 22.035], [2.826, 9.452, 21.552], [0.045, 3.558, 17.056], [5.553, 9.444, 21.76], [8.316, 2.598, 19.403], [2.1, 4.707, 15.288], [2.778, 4.193, 23.508], [9.33, 2.437, 23.152], [0.293, 5.938, 21.752], [1.684, 0.745, 19.957], [8.032, 7.692, 23.525], [6.663, 4.192, 22.051], [10.475, 4.188, 23.57], [4.176, 4.016, 19.499], [2.825, 2.439, 21.551], [5.336, 0.92, 14.426], [2.779, 7.694, 23.503], [5.061, 2.248, 17.725], [5.962, 2.238, 15.792], [9.576, 5.915, 17.88], [9.327, 5.938, 23.151], [4.185, 7.83, 19.51], [8.032, 4.191, 23.525], [8.082, 9.449, 21.569], [1.401, 2.85, 15.699], [10.479, 0.689, 23.572], [5.435, 4.231, 15.949], [6.667, 0.693, 22.054], [4.429, 5.888, 17.914], [5.552, 2.442, 21.761], [6.662, 7.693, 22.052], [1.658, 5.957, 17.965], [7.147, 0.935, 16.684], [7.649, 3.058, 14.952], [0.317, 7.682, 17.111], [5.715, 9.636, 13.933], [6.954, 6.058, 17.85], [6.84, 8.835, 15.124], [8.862, 4.685, 16.179], [0.422, 4.639, 18.536], [10.112, 9.427, 15.405], [9.457, 0.895, 18.842], [1.17, 6.183, 14.5], [0.7, 0.705, 18.357], [5.777, 0.624, 18.468], [1.397, 9.546, 17.956], [3.849, 9.36, 14.354], [9.12, 0.871, 14.344], [1.344, 0.892, 14.656], [4.121, 8.491, 16.853], [9.382, 7.746, 19.81], [3.394, 0.877, 14.083]]}, "structure_after_r2SCAN": {"cell_angstrom": [10.5, 10.5, 29.0], "elements": "O O O Si O Si O Si O O O Si Si O Si O Si O O Si O O O Si Si O O O Si Si O Si O Si O Si O Si O Si O O Si O Si O O O O Si O O O O O O O O O O Si O Si O Si O O O O O Si O Hf Hf O Hf O O O O O O Hf O Hf Hf O Hf O Hf O O O O O Hf Hf Hf O O Hf O Hf O O O O Hf Hf O O O Hf O O O Hf O O Hf O O O Hf O O O O O O Hf O Hf O O O Hf O O Hf O O Hf O O O Y Ga O O Y Ga O O Ga Ga Ga O O O O O O Ga", "tags": "11101001101000111110100100000011100101010110010010110101001111001000111022211212212212111122111211121212112121212212112221222121211121221212122111111111111111111111", "positions_angstrom": [[2.409, 5.858, 10.116], [2.355, 2.478, 10.225], [4.468, 0.606, 10.026], [3.048, 6.274, 8.658], [5.492, 5.896, 10.225], [3.704, 4.766, 6.192], [3.866, 1.414, 7.703], [3.046, 1.033, 10.708], [0.049, 9.822, 12.675], [5.513, 8.206, 5.578], [3.767, 7.18, 11.82], [8.765, 9.824, 6.511], [5.03, 0.634, 8.52], [2.208, 0.648, 5.754], [-0.081, 10.414, 14.162], [6.548, 9.617, 12.327], [5.652, 7.198, 9.224], [8.733, 8.142, 11.688], [9.926, 6.283, 15.136], [8.962, 6.721, 6.702], [1.767, 7.732, 15.233], [8.94, 5.704, 7.981], [10.147, 10.12, 5.666], [2.231, 6.643, 11.54], [7.987, 1.631, 8.497], [7.657, 6.452, 5.731], [0.04, 3.918, 9.139], [5.44, 9.821, 7.628], [5.764, 9.775, 6.021], [8.961, 4.293, 8.778], [3.175, 1.059, 12.277], [7.098, 8.287, 11.612], [0.364, 1.402, 9.012], [3.611, 1.467, 6.103], [2.461, 5.691, 5.59], [3.363, 8.084, 15.279], [8.666, 0.412, 7.7], [8.715, 2.438, 13.948], [1.766, 6.825, 7.836], [0.782, 10.361, 9.238], [6.324, 6.992, 7.775], [8.308, 4.178, 10.276], [5.101, 6.186, 11.803], [6.371, 1.542, 8.57], [6.106, 6.777, 6.17], [6.322, 9.465, 17.926], [8.414, 3.063, 7.848], [5.112, 5.533, 5.767], [2.064, 10.338, 10.212], [1.471, 6.856, 6.227], [6.551, 8.263, 10.057], [10.175, 9.479, 10.023], [4.819, 0.511, 5.426], [1.889, 5.709, 12.833], [8.879, 8.308, 7.107], [8.125, 2.638, 12.474], [3.632, 4.993, 7.813], [3.628, 3.132, 5.78], [0.974, 7.696, 11.483], [8.39, 1.576, 10.07], [10.23, 8.754, 11.468], [6.392, 7.01, 12.371], [1.202, 9.896, 6.173], [1.726, 8.403, 5.693], [8.792, 2.794, 11.04], [1.096, 9.805, 7.777], [4.09, 7.516, 8.856], [7.354, 10.024, 5.694], [4.791, 4.882, 12.704], [10.406, 2.687, 11.305], [0.772, 2.69, 9.909], [10.402, 6.494, 5.96], [3.879, 9.464, 22.962], [9.136, 9.459, 22.974], [5.026, 0.711, 23.396], [8.023, 9.298, 19.268], [1.51, 4.086, 19.651], [0.099, 2.459, 21.578], [3.936, 0.47, 19.133], [5.351, 5.963, 21.577], [5.022, 4.214, 23.391], [1.541, 7.674, 19.784], [3.875, 5.961, 22.962], [7.882, 2.46, 21.391], [2.928, 2.347, 19.208], [1.217, 0.711, 21.86], [6.826, 0.883, 19.678], [2.599, 9.321, 19.281], [3.291, 2.556, 14.893], [8.145, 6.088, 19.306], [0.102, 9.461, 21.579], [7.877, 5.963, 21.39], [10.058, 3.223, 14.369], [9.289, 4.198, 19.546], [6.672, 4.242, 19.752], [1.211, 7.71, 21.856], [5.533, 4.34, 18.007], [2.819, 5.971, 19.225], [6.667, 7.687, 19.688], [2.585, 0.716, 23.335], [3.888, 4.786, 14.47], [10.279, 7.706, 23.389], [5.37, 7.624, 17.908], [5.021, 7.712, 23.393], [7.374, 3.35, 17.506], [4.097, 6.71, 14.811], [7.84, 0.712, 23.353], [7.971, 9.836, 15.937], [3.876, 2.461, 22.964], [1.767, 1.997, 17.469], [2.624, 5.958, 21.373], [8.727, 8.822, 17.42], [1.213, 4.209, 21.857], [2.63, 9.472, 21.374], [-0.154, 3.575, 16.889], [5.357, 9.464, 21.582], [8.126, 2.618, 19.228], [1.954, 4.696, 15.21], [2.582, 4.212, 23.33], [9.133, 2.457, 22.974], [0.096, 5.958, 21.574], [1.492, 0.762, 19.784], [7.836, 7.712, 23.347], [6.467, 4.212, 21.873], [10.278, 4.208, 23.392], [3.976, 4.041, 19.328], [2.629, 2.459, 21.373], [5.207, 0.89, 14.321], [2.582, 7.713, 23.325], [4.875, 2.271, 17.579], [5.795, 2.256, 15.655], [9.398, 5.941, 17.726], [9.131, 5.957, 22.973], [4.0, 7.844, 19.34], [7.835, 4.21, 23.347], [7.885, 9.469, 21.392], [1.239, 2.855, 15.58], [10.283, 0.708, 23.394], [5.281, 4.248, 15.796], [6.471, 0.712, 21.877], [4.249, 5.91, 17.751], [5.356, 2.462, 21.583], [6.466, 7.712, 21.874], [1.48, 5.966, 17.793], [6.949, 0.923, 16.54], [7.518, 3.03, 14.848], [0.14, 7.701, 16.957], [5.573, 9.613, 13.837], [6.782, 6.068, 17.664], [6.643, 8.784, 15.067], [8.645, 4.745, 16.029], [0.233, 4.649, 18.365], [9.946, 9.362, 15.278], [9.267, 0.917, 18.664], [1.047, 6.162, 14.404], [0.514, 0.724, 18.193], [5.594, 0.639, 18.29], [1.21, 9.574, 17.777], [3.699, 9.34, 14.213], [8.99, 0.838, 14.282], [1.207, 0.858, 14.589], [3.912, 8.544, 16.732], [9.179, 7.765, 19.675], [3.258, 0.857, 14.03]]}, "run_times": ["melt and quench of 2 cells with the learned potential PET-MAD, 64 runs (164 atoms): 2,656 to 9,174 s each on 4 vCPUs (AMD EPYC, Intel Xeon).", "r²SCAN relaxation, 128 runs (164 atoms): 116 to 869 s each on 16 vCPUs (AMD EPYC, Intel Xeon).", "HSE06 single point, 4 runs (164 atoms): 796 to 1,583 s each on 16 vCPUs (Intel Xeon)."]}